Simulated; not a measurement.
{"subject": "Segregation of B in place of Si, at charge -1, to the Σ3 (112)[1-10] symmetric tilt boundary of Si (diamond)", "series": ["Guests in place of Si at the Σ3 (112)[1-10] symmetric tilt boundary of Si (diamond), in which the guest or its charge changes", "B in place of Si, at charge -1, at the grain boundaries of Si (diamond), in which the boundary changes"], "method": "Plane-wave PAW r²SCAN, at a cutoff of 300 eV, with no spin–orbit coupling, zero-point energy or entropy. The periodic cell has 224 sites and one guest for every 1.45 nm² of the boundary, 10.2 Å from its images. Its size is fixed, and its second boundary is 15.9 Å away. The learned potential PET-MAD proposed forms at the boundary from 124 starts, and another from 280 more. r²SCAN relaxed 22 of those forms, mostly the likeliest to be lowest, and then 9 distortions of its lowest. The perfect crystal, in a cell of 216 sites, was searched likewise. Throughout, the perfect crystal included, the guest replaces one Si atom. It may prefer another sort of site, which isn't compared here. The boundary has more symmetry than the whole cell, so some of the forms that were relaxed may be near copies. Only the lowest of any that match is listed. A guest beside a vacancy wasn't tried, and a large one may lie lower there. Relaxations ran to 0.015 eV/Å, looser than the program's default, on 3 k-points with a Gaussian smearing of 0.01 eV. Each energy is a single point, with a search for lower electronic states, extrapolated to no smearing. The other cells' meshes are about as dense. The other methods are such single points on r²SCAN's lowest structures, scaled to their own volume of Si: HSE06 (300 eV, lengths × 0.999), DD-PBE0 (300 eV, lengths × 1.0024) and PBEsol (300 eV, lengths × 0.9978). DD-PBE0 is the dielectric-dependent hybrid, with 8.5% of exact exchange, from r²SCAN's ε∞ of the crystal. The hybrids' search is the program's lighter one, without its test of stability. The cell's charge is fixed, on a uniform background. No energy or level is corrected for its images, whose effect only partly cancels between sites, and the boundary has no space charge of its own. Levels are one-electron energies, averaged over the k-points and counted from the perfect crystal's valence edge in the same method. Up to four near the gap are listed, if they lie in it or have a fifth of their weight near the guest. Neighbours are an element's atoms up to 1.25 times as far as its nearest. A segregation energy is a form's energy less that of the guest's lowest form in the perfect crystal, so a negative one means that the boundary binds it. For that, the perfect crystal's form was copied to places in the middle of a grain of the same cell and relaxed there, and their mean is the zero. The other methods take one copy, and are corrected by how far that lies from the mean in r²SCAN. Whether the guest would dissolve or precipitate isn't tested.", "known_errors": "In our tests on 11 cases in semiconductors, twice the area moved the lowest segregation energy by 0.02 eV on average (5% of the mean size, and at most 0.15 eV). Harder searches on other potentials found a form over 0.05 eV lower, in the bulk or at the boundary, in none of 20 random cases.", "lab_check": "Too few measurements could be compared to pass or fail our segregation energies in semiconductors. The mean error of r²SCAN was 0.62 eV for 3 enthalpies in polycrystalline Si (52% of their size, with all of ours too weakly bound). The median of three of our higher-energy boundaries stood for a polycrystal.", "clean_boundary": {"method": "r²SCAN", "crystal": "diamond", "sigma": 3, "disorientation_deg": 60.0, "energy_J_m2": 0.426, "excess_volume_A": 0.39, "work_of_separation_J_m2": 2.94, "roomiest_hole_radius_A": 3.09, "roomiest_hole_radius_in_the_bulk_A": 2.36, "repeat_in_coincidence_cells": 2, "found_by": "A search of 14,208 trials on interatomic potentials, ranked by the learned PET-MAD, varied the grains' slide, the boundary's number of atoms and its repeat, at the crystal's composition. r²SCAN relaxed the lowest candidates, and this is the lowest of those that ended soundly, or the simplest that ties with it.", "potential's_drop_across_each_grain_of_this_cell_V": 0.13}, "gap_of_the_perfect_crystal_eV": {"r²SCAN": 0.77, "HSE06": 1.13, "DD-PBE0": 0.99, "PBEsol": 0.47}, "doubts": ["Some of these results are doubtful; see the notes after them."], "in_the_perfect_crystal": [{"form": "in place of Si", "r²SCAN": {"site_without_the_guest": {"neighbours": "4 Si at a mean 2.36 Å", "Voronoi_volume_A3": 20.2}, "guest_to_neighbours_A": {"Si": [2.08, 2.08, 2.08, 2.08]}, "guest_Voronoi_volume_A3": 14.9, "largest_move_of_the_host_A": 0.27, "guest_Bader_charge_e": -1.43, "levels": []}}], "in_a_grains_middle": [{"form": "in place of Si", "r²SCAN": {"site_without_the_guest": {"neighbours": "4 Si at a mean 2.35 Å", "Voronoi_volume_A3": 20.1}, "guest_to_neighbours_A": {"Si": [2.07, 2.07, 2.09, 2.09]}, "guest_Voronoi_volume_A3": 14.8, "largest_move_of_the_host_A": 0.28, "guest_Bader_charge_e": -1.47, "levels": [], "copies_from_their_mean_eV": [-0.07, -0.06, -0.05, -0.04, 0.08, 0.13]}, "HSE06": {"levels": []}}], "at_the_boundary": [{"form": "in place of Si, 3.5 Å from the plane (the tightest site)", "r²SCAN": {"site_without_the_guest": {"neighbours": "4 Si at a mean 2.33 Å", "Voronoi_volume_A3": 18.9}, "guest_to_neighbours_A": {"Si": [2.02, 2.04, 2.06, 2.06]}, "guest_Voronoi_volume_A3": 13.9, "largest_move_of_the_host_A": 0.29, "guest_Bader_charge_e": -1.86, "levels": [], "segregation_energy_eV": -0.26}, "HSE06": {"levels": []}}, {"form": "in place of Si, 3.2 Å from the plane", "r²SCAN": {"site_without_the_guest": {"neighbours": "4 Si at a mean 2.34 Å", "Voronoi_volume_A3": 20.6}, "guest_to_neighbours_A": {"Si": [2.06, 2.06, 2.07, 2.08]}, "guest_Voronoi_volume_A3": 15.0, "largest_move_of_the_host_A": 0.3, "guest_Bader_charge_e": -1.67, "levels": [], "segregation_energy_eV": -0.15}}, {"form": "in place of Si, 3.2 Å from the plane", "r²SCAN": {"site_without_the_guest": {"neighbours": "4 Si at a mean 2.35 Å", "Voronoi_volume_A3": 20.4}, "guest_to_neighbours_A": {"Si": [2.07, 2.08, 2.08, 2.09]}, "guest_Voronoi_volume_A3": 15.0, "largest_move_of_the_host_A": 0.29, "guest_Bader_charge_e": -1.56, "levels": [], "segregation_energy_eV": -0.06}}, {"form": "in place of Si, 0.9 Å from the plane", "r²SCAN": {"site_without_the_guest": {"neighbours": "4 Si at a mean 2.35 Å", "Voronoi_volume_A3": 20.1}, "guest_to_neighbours_A": {"Si": [2.05, 2.06, 2.09, 2.09]}, "guest_Voronoi_volume_A3": 14.8, "largest_move_of_the_host_A": 0.3, "guest_Bader_charge_e": -1.55, "levels": [], "segregation_energy_eV": -0.05}}, {"form": "in place of Si, 3.4 Å from the plane", "r²SCAN": {"site_without_the_guest": {"neighbours": "4 Si at a mean 2.35 Å", "Voronoi_volume_A3": 19.9}, "guest_to_neighbours_A": {"Si": [2.02, 2.08, 2.09, 2.1]}, "guest_Voronoi_volume_A3": 14.6, "largest_move_of_the_host_A": 0.29, "guest_Bader_charge_e": -1.48, "levels": [], "segregation_energy_eV": -0.03}}, {"form": "in place of Si, 3.8 Å from the plane", "r²SCAN": {"site_without_the_guest": {"neighbours": "4 Si at a mean 2.36 Å", "Voronoi_volume_A3": 19.9}, "guest_to_neighbours_A": {"Si": [2.07, 2.08, 2.08, 2.09]}, "guest_Voronoi_volume_A3": 14.7, "largest_move_of_the_host_A": 0.28, "guest_Bader_charge_e": -1.45, "levels": [], "segregation_energy_eV": -0.02}}, {"form": "in place of Si, 2.0 Å from the plane (the roomiest site)", "r²SCAN": {"site_without_the_guest": {"neighbours": "4 Si at a mean 2.42 Å", "Voronoi_volume_A3": 22.9}, "guest_to_neighbours_A": {"Si": [2.12, 2.12, 2.15, 2.19]}, "guest_Voronoi_volume_A3": 17.0, "largest_move_of_the_host_A": 0.29, "guest_Bader_charge_e": -0.89, "levels": [], "segregation_energy_eV": 0.53}}], "lowest_form": {"segregation_energy_eV": {"r²SCAN": -0.26, "HSE06": -0.27, "DD-PBE0": -0.26, "PBEsol": -0.22}, "agreement": "The methods agree on the sign. In r²SCAN, HSE06, DD-PBE0 and PBEsol the boundary binds the guest. They span 0.05 eV, or 19% of the largest."}, "structure": {"about": "The lowest form at the boundary, relaxed in r²SCAN, in Å, from the guest outwards. The boundary is normal to z.", "cell": [[11.549, 9.43, 0.0], [-3.85, 9.43, 0.0], [0.0, 0.0, 31.896]], "atoms": "B 0.00 0.00 0.00; Si 0.01 -0.78 -1.86; Si 0.00 2.04 0.16; Si 1.63 -0.67 1.07; Si -1.63 -0.67 1.07; Si 0.00 2.24 2.52; Si -1.23 -3.00 1.39; Si 1.22 -3.01 1.40; Si 1.85 0.82 2.93; Si -1.86 0.83 2.92; Si -1.89 -0.08 -3.09; Si 1.89 -0.08 -3.10; Si 1.91 3.05 -0.79; Si -1.91 3.06 -0.78; Si 0.03 -3.16 -1.95; Si 3.77 -0.19 0.10; Si -3.78 -0.19 0.10; Si -1.94 2.28 -3.03; Si 1.94 2.29 -3.04; Si 3.84 2.17 0.22; Si -3.84 2.17 0.21; Si -1.84 -3.96 -0.74; Si 3.84 -0.92 -2.08; Si 1.86 -3.99 -0.71; Si -3.84 -0.91 -2.08; Si 3.83 2.08 2.55; Si -3.83 2.08 2.55; Si -0.01 3.05 -4.15; Si -3.85 -3.25 -1.83; Si 1.85 -0.08 5.09; Si -1.86 -0.08 5.09; Si 1.81 -3.98 3.50; Si -1.82 -3.99 3.50; Si -0.01 4.21 3.84; Si -1.92 -0.87 -5.31; Si 1.91 -0.85 -5.32; Si 0.02 -3.98 -4.16; Si 1.22 -2.38 5.15; Si -1.23 -2.38 5.16; Si 1.98 5.43 -0.73; Si 5.81 -0.76 1.21; Si -5.82 -0.76 1.21; Si 0.00 0.86 6.19; Si -1.94 -3.23 -5.20; Si 0.00 -0.08 -6.44; Si -0.02 6.18 -1.83; Si -3.84 3.09 -4.16; Si 3.85 3.06 -4.18; Si 1.94 -3.21 -5.31; Si 5.76 -0.08 -3.15; Si -5.76 -0.07 -3.15; Si 5.74 3.10 -0.80; Si 5.81 0.84 2.96; Si -5.81 0.85 2.96; Si -1.89 -6.32 -0.81; Si 0.00 -5.45 3.90; Si 3.84 3.96 3.92; Si 2.02 5.42 3.52; Si -0.03 5.40 -4.09; Si -0.01 2.28 -6.38; Si 0.00 3.25 6.08; Si 5.77 2.29 -3.04; Si -3.87 -4.02 -4.10; Si 2.61 6.38 1.41; Si -5.84 -3.97 -0.72; Si 3.84 0.66 6.16; Si -3.85 0.66 6.16; Si -3.83 -0.07 -6.44; Si 3.84 -0.08 -6.44; Si 3.85 6.18 -1.98; Si -3.85 -5.22 3.87; Si -5.84 -0.08 5.11; Si 5.84 -0.08 5.11; Si -3.84 2.29 -6.39; Si 3.86 2.28 -6.40; Si -3.85 3.07 6.11; Si 3.84 3.06 6.12; Si 3.87 5.41 -4.20; Si 5.76 -0.87 -5.35; Si -5.77 -0.85 -5.36; Si -5.89 -4.02 3.52; Si -1.92 -7.13 -3.05; Si -3.85 -7.12 0.20; Si 1.84 -3.17 7.30; Si -1.84 -3.17 7.32; Si 5.08 6.39 1.42; Si 1.92 3.03 -7.50; Si 1.90 6.20 -5.21; Si -1.92 3.09 -7.51; Si 0.00 0.02 8.41; Si -1.95 3.90 7.23; Si 1.94 3.90 7.25; Si -5.76 -3.21 -5.32; Si -3.86 -6.37 -4.16; Si -3.85 -7.19 2.55; Si -6.48 -2.38 5.15; Si -1.94 -4.03 -7.40; Si -0.03 -0.86 -8.66; Si 1.93 -3.99 -7.58; Si 0.01 -2.35 8.51; Si 2.62 7.05 5.16; Si -0.08 -3.21 -8.60; Si 3.84 -0.04 8.41; Si -3.85 -0.04 8.40; Si -1.90 -5.53 7.25; Si 1.91 5.40 -7.41; Si 3.84 -2.40 8.34; Si -3.86 -2.40 8.34; Si -3.85 -6.18 6.10; Si -3.82 -0.85 -8.66; Si 3.87 -0.86 -8.66; Si 3.85 8.53 -2.13; Si -1.93 0.77 9.52; Si 1.93 0.77 9.54; Si 2.01 6.26 7.32; Si -5.86 -3.17 7.30; Si -3.77 -3.21 -8.62; Si 5.78 3.08 -7.51; Si -1.92 -0.01 -9.80; Si 1.92 -0.20 -9.82; Si 5.75 3.90 7.24; Si -1.93 -6.40 -7.50; Si -1.93 3.12 9.45; Si 1.92 2.18 -9.72; Si 1.92 3.12 9.47; Si 3.85 9.42 0.00; Si -1.92 2.39 -9.75; Si -5.77 -3.99 -7.58; Si -3.86 -7.15 -6.39; Si 0.07 6.22 -8.63; Si 5.76 0.77 9.52; Si -5.76 0.77 9.54; Si 0.02 -3.15 10.72; Si -3.85 -8.56 6.21; Si -0.01 3.90 10.56; Si 0.07 3.13 -10.82; Si 3.77 6.21 -8.61; Si 5.77 -0.01 -9.79; Si -5.77 -0.20 -9.81; Si -0.69 -4.01 -10.76; Si 5.77 3.12 9.46; Si -1.92 -6.30 9.47; Si 5.78 2.39 -9.76; Si 3.86 7.07 8.52; Si -3.87 -3.17 10.61; Si 3.78 3.13 -10.82; Si -1.93 -0.02 11.75; Si -3.15 -4.00 -10.77; Si 3.86 3.91 10.57; Si 0.01 -5.52 10.57; Si 1.93 -0.01 11.77; Si 3.84 9.35 -6.45; Si 0.70 5.42 -10.77; Si -1.95 -2.37 11.73; Si -1.92 -0.92 -12.00; Si 1.95 -2.36 11.83; Si 1.92 -1.16 -12.05; Si -1.93 -7.25 -9.71; Si -0.02 6.26 10.61; Si 3.15 5.42 -10.76; Si -0.07 -6.30 -10.82; Si -3.86 -5.53 10.56; Si -0.11 -2.38 -12.41; Si 3.82 8.57 -8.66; Si -0.01 0.74 12.88; Si 3.87 6.27 10.72; Si -3.78 -6.30 -10.82; Si 5.77 -0.02 11.75; Si -5.77 -0.01 11.77; Si -0.02 3.11 12.77; Si 0.05 2.21 -12.97; Si -3.74 -2.37 -12.41; Si -3.85 -9.41 8.42; Si 3.96 -2.37 -12.41; Si 5.78 -0.92 -12.00; Si -5.75 -2.36 11.83; Si -5.77 -1.16 -12.05; Si -3.84 0.75 12.89; Si 3.86 0.75 12.89; Si 1.92 0.80 -13.38; Si -1.92 0.96 -13.37; Si 3.80 2.21 -12.97; Si -3.84 3.12 12.78; Si 3.86 3.12 12.78; Si -3.90 2.21 -12.97; Si 1.90 7.06 11.73; Si -1.94 -3.16 13.95; Si 1.92 3.93 13.81; Si -1.93 3.97 13.86; Si 1.93 -3.13 14.10; Si -5.77 0.80 -13.38; Si 5.77 0.96 -13.37; Si 3.74 7.05 -12.41; Si -3.87 -6.32 12.77; Si -0.69 -3.33 -14.53; Si -1.93 -5.50 13.81; Si -0.03 -0.06 15.13; Si 0.08 3.81 -14.73; Si -3.16 -3.33 -14.52; Si -3.80 -7.22 -12.97; Si -0.08 -2.42 15.20; Si 1.91 6.27 13.95; Si 5.77 3.97 13.85; Si -5.77 -3.13 14.10; Si -3.82 -0.06 15.14; Si 3.88 -0.06 15.14; Si 3.77 3.81 -14.73; Si 0.69 6.10 -14.52; Si -0.08 -5.62 -14.73; Si -1.93 0.87 -15.71; Si 1.92 0.72 -15.74; Si -3.78 -2.42 15.23; Si 3.92 -2.42 15.23; Si -3.86 -8.69 12.88; Si 3.16 6.10 -14.53; Si -3.77 -5.62 -14.73; Si -1.93 3.23 -15.85; Si 1.92 3.04 15.94; Si 5.77 0.87 -15.71; Si -5.78 0.72 -15.74; Si 3.77 7.01 15.20; Si 5.77 3.23 -15.85; Si -1.93 -6.39 15.94; Si 3.82 9.37 15.13"}, "notes_on_the_results": {"doubts": ["The copies in a grain's middle span 0.20 eV, so it's unlike the perfect crystal, and the zero is rough."]}, "run_times": ["relaxations with the learned potential PET-MAD, which propose the guest's sites, 2 runs (216 to 224 atoms): 62 to 338 s each on 16 vCPUs (AMD EPYC, Intel Xeon).", "r²SCAN relaxation, 44 runs (216 to 224 atoms): 67 to 694 s each on 8 vCPUs (AMD EPYC, AMD EPYC 9755, Intel Xeon).", "drawing starts for a learned potential, 2 runs (216 to 224 atoms): 3 to 11 s each on 4 vCPUs (AMD EPYC).", "relaxations with a learned potential, and not DFT, 2 runs (216 to 224 atoms): 2 to 20 s each on one shared H100.", "r²SCAN single point, with a search for lower electronic states, in the DFT code, 16 runs (216 to 224 atoms): 238 to 727 s each on 8 vCPUs (AMD EPYC, Intel Xeon).", "r²SCAN band edges of the perfect crystal (2 atoms): 3 s on 16 vCPUs (AMD EPYC).", "HSE06 stresses of the perfect crystal, for its lattice, in the DFT code (2 atoms): 7 s on 16 vCPUs (AMD EPYC).", "HSE06 single point, with a search for lower electronic states, in the DFT code, 3 runs (224 atoms): 24 to 26 s each on one H100.", "HSE06 band edges of the perfect crystal (2 atoms): 5 s on 16 vCPUs (AMD EPYC).", "r²SCAN electronic permittivity of the perfect crystal (2 atoms): 3 s on 16 vCPUs (AMD EPYC).", "DD-PBE0 stresses of the perfect crystal, for its lattice, in the DFT code (2 atoms): 12 s on 16 vCPUs (AMD EPYC).", "DD-PBE0 single point, with a search for lower electronic states, in the DFT code, 3 runs (224 atoms): 26 to 28 s each on one H100.", "DD-PBE0 band edges of the perfect crystal (2 atoms): 5 s on 16 vCPUs (AMD EPYC).", "PBEsol stresses of the perfect crystal, for its lattice, in the DFT code (2 atoms): 3 s on 16 vCPUs (AMD EPYC).", "PBEsol single point, with a search for lower electronic states, in the DFT code, 3 runs (224 atoms): 258 to 575 s each on 8 vCPUs (AMD EPYC, Intel Xeon).", "PBEsol band edges of the perfect crystal (2 atoms): 3 s on 16 vCPUs (AMD EPYC)."]}